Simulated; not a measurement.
{"formula": "BaPdAgSn2", "space_group": "P4/nmm", "property": "Bader charges", "method": {"name": "r²SCAN, with Bader's analysis of the density", "program": "our DFT code", "known_error": "In our tests on over 100 crystals, our DFT code's and VASP's mean charges of an element differed by 0.01 e in the median, and by about 0.3 e at most, in perchlorates, where our DFT code's match a calculation with all the electrons."}, "notes": ["Sites are numbered by element in the order of the structure's list, and are given only where an element's atoms differ by 0.05 e or more.", "A Bader charge is not an oxidation state: in a salt it's usually smaller, and in an alloy it also counts how the atoms share the space.", "Our own script averages the atoms' charges, and gives any maximum of the density on a bond between two like atoms of a non-metal or metalloid to those atoms.", "Electrons between the atoms, as in an electride, count as an atom's unless the density has a maximum there.", "The values leave out spin–orbit coupling."], "values": {"mean_charges_e": {"Ba": 1.27, "Pd": -0.9, "Ag": -0.43, "Sn": 0.03}, "charges_of_unlike_sites_e": {"Sn1": 0.19, "Sn2": -0.13}, "mean_basin_volumes_Å3": {"Ba": 26.9, "Pd": 24.6, "Ag": 23.8, "Sn": 26.1}}, "structure": {"origin_choice": 2, "cell": {"a": 4.807, "c": 11.037}, "sites": [["Ba", "2c", 0.25, 0.25, 0.2484], ["Pd", "2c", 0.25, 0.25, 0.618], ["Ag", "2a", 0.75, 0.25, 0], ["Sn", "2b", 0.75, 0.25, 0.5], ["Sn", "2c", 0.25, 0.25, 0.8634]], "relaxed_in": "r²SCAN", "starting_structure": "a calculated one from the Open Quantum Materials Database"}, "ground_state": {"method": "r²SCAN", "program": "our DFT code", "energy_above_hull_meV_per_atom": 7, "magnetic_order": "none"}, "run_times": {"this_property": ["Our DFT code, r²SCAN single point with Bader charges (10 atoms, 384 k-points): 28 s on 4 vCPUs (AMD EPYC)."]}}